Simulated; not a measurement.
{"formula": "TiO2", "space_group": "Pnma", "property": "refractive index and optical absorption", "method": {"name": "r²SCAN by independent particles, moved to HSE06's gap, without excitons, local fields, phonons or spin–orbit coupling", "program": "dft", "known_error": "In our tests on 54 crystals with direct gaps over 1.2 eV, it missed the refractive index measured below the gap by 3% on average, while Abbe numbers were about a quarter too high, and absorption near the edge was often only half the measured."}, "notes": ["The onsets share the error of HSE06's gap. In our tests on 35 oxides of early transition metals to which it gave over 4 eV, HSE06's gap was always wider than the measured one, mostly an edge of absorption, by 1.0 eV on average.", "Coordinates of k are in the reciprocal axes of the conventional cell.", "The remaining notes are on the crystal's structure and ground state.", "A crystal with this formula and space group has been made, but this one began from another, predicted structure, and needn't have the same arrangement of atoms.", "In a wide-gap oxide of Ti, V, Nb, Ta, Mo or W, the gap in r²SCAN is typically 0 to 15% below the measured edge of absorption, by our tests."], "caution": "The crystal's structure or ground state is in some doubt; see the notes after the results.", "values": {"refractive_index_at_long_wavelengths": 2.22, "electronic_permittivity": 4.92, "refractive_index_at_589_nm": 2.29, "refractive_index_at_589_nm_by_polarisation": {"along a": 2.31, "along b": 2.46, "along c": 2.08}, "birefringence_at_long_wavelengths": 0.349, "birefringence_at_589_nm": 0.384, "abbe_number": 24, "onset_of_direct_absorption_at_1_per_μm_eV": 4.57, "onset_above_band_gap_eV": 0.15, "onset_of_direct_absorption_at_10_per_μm_eV": 4.95, "direct_absorption_at_589_nm_per_μm": 0, "efficiency_of_an_ideal_solar_cell_0.5_μm_thick_by_direct_absorption_percent": 0.0}, "measured": ["Measured on TiO2 (rutile, P42/mnm): electronic permittivity 7.3 (square of refractive index).", "Measured on TiO2 (rutile, P42/mnm): electronic permittivity 7.37 (weighted mean over directions).", "Measured on TiO2 (phase not stated): refractive index 2.49 (at 760 nm).", "Measured on TiO2 (rutile, P42/mnm): refractive index 2.609 (single crystal, at 589 nm, in the basal plane).", "Measured on TiO2 (rutile, P42/mnm): refractive index 2.71 (at 1529.6 nm, along c).", "Measured on TiO2 (phase not stated): refractive index 2.6 (at 1060 nm, 298 K).", "Measured on TiO2 (tetragonal): refractive index 2.584 (single crystal, at 633 nm, in the basal plane).", "Measured on TiO2 (rutile, P42/mnm): refractive index 2.9029 (single crystal, at 589 nm, along c, natural crystal, relative to air).", "Measured on TiO2 (phase not stated): refractive index 2.7.", "Measured on TiO2 (rutile, P42/mnm): refractive index 2.616 (in the basal plane, visible light).", "Measured on TiO2 (rutile, P42/mnm): refractive index 2.903 (single crystal, at 589 nm, along c).", "Measured on TiO2 (rutile, P42/mnm): size of the birefringence 0.29 (at 589 nm).", "Measured on TiO2 (phase not stated): size of the birefringence 0.287 (single crystal).", "Measured on TiO2 (rutile, P42/mnm): size of the birefringence 0.287 (at 589 nm)."], "structure": {"cell": {"a": 9.693, "b": 3, "c": 9.441}, "sites": [["Ti", "4c", -0.0227, 0.25, 0.1516], ["Ti", "4c", 0.2966, 0.25, 0.8976], ["O", "4c", 0.1036, 0.25, 0.9753], ["O", "4c", 0.1414, 0.25, 0.4873], ["O", "4c", 0.3063, 0.25, 0.2774], ["O", "4c", 0.4365, 0.25, 0.7428]], "relaxed_in": "r²SCAN", "starting_structure": "a calculated one from the Materials Project"}, "ground_state": {"method": "r²SCAN", "program": "dft", "energy_above_hull_meV_per_atom": 88, "magnetic_order": "none"}, "notes_on_the_results": {"notes": ["Every transition is moved up by 1.22 eV, which makes the least direct gap 4.45 eV, as in HSE06. The band gap in HSE06 is 4.42 eV, and without phonons nothing is absorbed between the two.", "The transition across r²SCAN's least direct gap, at a point near k = (0.44, 0, 0), is forbidden or nearly so: its Kane energy 2|p|²/m is under 0.01 eV. The first transition at that point whose mean Kane energy is 1 eV or more lies 0.80 eV higher.", "Some polarisation reaches 1 per μm at 4.49 eV, and at 4.71 eV all of them do, a spread of 0.22 eV. By axis, it is first reached at 4.49 eV along a, 4.60 eV along b and 4.71 eV along c.", "Up to 11 eV, the mean ε₂, smoothed by 0.1 eV, has peaks of 9.2 at 6.1 eV and 7.7 at 9.5 eV.", "The remaining notes are on the crystal's structure and ground state.", "The crystal's relaxation moved far from the starting structure.", "The crystal lies 88 meV per atom above another structure of this formula, a measured one (COD 7206075) in space group I4_1/amd."]}, "run_times": {"this_property": ["HSE06 single point with band energies (24 atoms, 24 k-points, bands at 9 k-points): 24 s on 16 vCPUs (Intel Xeon).", "r²SCAN single point with independent-particle optics (24 atoms, 81 k-points, 200 bands, k·p interpolation between the k-points): 2.5 min on 4 vCPUs (Intel Xeon).", "r²SCAN single point with independent-particle optics (24 atoms, 81 k-points, 1 k-point for the optics, 76 empty bands): 48 s on 4 vCPUs (Intel Xeon).", "Together these used 19 vCPU-minutes."]}}